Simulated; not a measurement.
{"formula": "RbSnICl2", "space_group": "P2_1/m", "property": "orbital make-up of the electronic states", "method": {"name": "r²SCAN+rVV10, with Löwdin's projections of the states", "program": "our DFT code", "known_error": "In our tests on 61 crystals, our DFT code and VASP agreed within 0.05 eV on a centre and 1 point on a share nine times in ten, but another choice of orbitals often changes a share by 10 to 60% of itself, and typically moves a centre by 0.1 eV, or by 0.3 for an early metal's d and 0.7 for a metal's p."}, "notes": ["Our DFT code projects the states on free atoms' orbitals, made orthogonal by Löwdin's method, and our own script averages over energy, so counts and shares are approximate.", "A shell's centre is the mean energy of the middle 80% of its filled states, over all its element's atoms, and its marks are the means around their 10% and 90% points. Its count includes its share of the bonds, so a formally empty shell has one too.", "Energies are from the valence-band top, and states are counted down to −17 eV. A shell may have gaps between its marks, so its centre is a mean and needn't be a level. Weight in a distant band can pull a mark far out, and the centre too.", "The shares of the highest filled and the lowest empty state are means over any states that are degenerate with them. Those within 0.3 eV can differ, since a flatter band nearby can outweigh that state.", "The rest of the states lies in shells that aren't named, such as most elements' outer s, or in no orbital, as between the atoms. Most metals' empty p shells aren't projected on, so their neighbours' counts and shares take in part of that weight.", "These states are calculated without spin–orbit coupling, which would split I 5p, Rb 4p and Sn 5p.", "The remaining notes are on the crystal's structure and ground state.", "The gap of a halide in r²SCAN+rVV10 is typically 25 to 35% too narrow, by our tests.", "With spin–orbit coupling a gap in r²SCAN+rVV10 is usually too narrow, so it needn't be nearer the real one than the gap without."], "values": {"filled_shells": {"Rb 4p": {"electrons_per_atom": 6.0, "centre_eV": -10.02, "lower_mark_eV": -10.1, "upper_mark_eV": -10.0}, "Sn 5s": {"electrons_per_atom": 1.8, "centre_eV": -5.14, "lower_mark_eV": -9.0, "upper_mark_eV": -0.6}, "Sn 5p": {"electrons_per_atom": 1.7, "centre_eV": null, "lower_mark_eV": null, "upper_mark_eV": -0.9}, "I 5p": {"electrons_per_atom": 5.4, "centre_eV": -1.52, "lower_mark_eV": -3.4, "upper_mark_eV": -0.7}, "Cl 3p": {"electrons_per_atom": 5.5, "centre_eV": -2.7, "lower_mark_eV": -4.4, "upper_mark_eV": -1.7}}, "shares_within_0.3_eV_of_the_valence_band_top_percent": {"I 5p": 50, "Sn 5s": 23, "Sn 5p": 16, "Cl 3p": 10, "the rest": 2}, "shares_within_0.3_eV_of_the_conduction_band_bottom_percent": {"Sn 5p": 75, "Cl 3p": 7, "I 5p": 4, "the rest": 14}, "shares_of_the_highest_filled_state_percent": {"I 5p": 54, "Sn 5s": 23, "Sn 5p": 14, "Cl 3p": 8, "the rest": 1}, "shares_of_the_lowest_empty_state_percent": {"Sn 5p": 80, "Cl 3p": 5, "I 5p": 2, "the rest": 13}}, "structure": {"cell": {"a": 6.266, "b": 7.057, "c": 8.088, "beta": 103.19}, "sites": [["Rb", "2e", 0.1852, 0.25, 0.3248], ["Sn", "2e", 0.3659, 0.25, 0.8881], ["I", "2e", 0.8394, 0.25, 0.8692], ["Cl", "4f", 0.2963, -0.007, 0.6717]], "relaxed_in": "r²SCAN+rVV10", "starting_structure": "a calculated one, made by putting other elements into a structure from the Materials Project or the Crystallography Open Database and relaxing it with the learned potential PET-OMat"}, "ground_state": {"method": "r²SCAN+rVV10", "program": "our DFT code", "energy_above_hull_meV_per_atom": 15, "magnetic_order": "none"}, "notes_on_the_results": {"notes": ["Part of Sn 5p lies far down, among the s bands, which pull its lower mark down to −13.8 eV, and can pull its centre too, which comes out at −4.02 eV, so neither is given as a value.", "The highest energy at which Rb 4p holds most of the states is −9.94 eV, and the next band begins 2.85 eV above that."]}, "run_times": {"this_property": ["Our DFT code, r²SCAN+rVV10 single point with density of states (10 atoms, 4×4×4 k-mesh, 504-point k-mesh for the density of states): 20 s on 16 vCPUs (AMD EPYC)."]}}